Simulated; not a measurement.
{"step": "Ru(Me-amd)2(CO)2* → Ru(Me-amd)2(CO)* + CO*", "covered_by": "H*, 16 in the cell, or 10.1 a nm²", "abbreviations": {"Me-amd": "N,N'-dimethylacetamidinate, C4H9N2"}, "face": "Ru(0001)", "about": "Part of a network of reactions for the thermal atomic layer deposition of Ru on itself. The slab was cut from the crystal at rev-vdW-DF2's lattice (a = 2.711, c = 4.276 Å), and is 6.4 Å thick, with its lowest 50% of atoms held. In rev-vdW-DF2's tests of this slab with Cl, CO and an adatom, a finer k-mesh than the energies' moved an energy of adsorption by up to 0.01 eV (0.5%), a wider cell (where the site was the same) by 0.01 eV (0.6%), and more held layers by 0.07 eV (3.3%), where the percentages are of those energies' mean size.", "method": "Plane-wave PAW DFT in our DFT code. rev-vdW-DF2 made the structures and vibrations, from starts that learned potentials proposed, and r²SCAN+rVV10, optB88-vdW and RPBE are single points on those structures. optB88-vdW is close kin to rev-vdW-DF2, so their agreement shows little. RPBE has no dispersion, so it binds large fragments too weakly, to the slab and to each other. A star marks what is adsorbed. Energies are electronic, with no zero-point energy unless they say so. PET-MAD ran with D3 dispersion. The slab is Ru100, with its lowest 50 atoms held, in a cell of 1.59 nm² by 27.5 Å, with a dipole correction. Its k-mesh is 2×2 shifted for structures and 3×3 shifted for energies, which are extrapolated from a Gaussian smearing of 0.2 eV. Each energy had a search for lower electronic states. rev-vdW-DF2's also tested for a magnet, and the other methods have spin only where it found one. In a bond or a structure the slab's atoms are marked (s) and the layer's (l), and z is from the slab's highest atom under the layer alone. Atoms count as bonded within 1.22 times the sum of their covalent radii plus 0.1 Å, and hollows of different stacking aren't told apart. Wavenumbers are with the slab held still, so by the reduced mass the stretch of a bond to one of its atoms is too low, by up to about half where that atom is much the lighter. The layer is held still too, so the stretch of a heavy atom's bond to one of its light atoms can be several times too low. The layer's copies are spectators, and whatever the equation names is added to them. Every structure has that same count, which stay whole on the slab but are arranged anew, and its energy is taken against the layer alone, as its own search arranged it, which needn't be the lowest way. What is added can squeeze the spectators into the rest of a small cell, which can cost more than on a wide face at this coverage. Only a metal atom that is added, bare or in a complex, may bond to spectators, and not if one of its ligands is their like. Any other bond to one counts as another species, and so as another step. Whether such a layer would form, or last at a process's temperature, isn't tested here. Each reactant and product is at its lowest found, in a cell of its own with the whole layer. But Ru(Me-amd)2(CO)2* was sought by landing the free molecule, so a lower form may lie behind a barrier. A path may pass through such a form, and the values still count from the given one.", "the_layer_alone_in_rev-vdW-DF2": {"copies_by_their_bonds": {"H to 3 Ru": 16}}, "search": "The learned potential PET-MAD began 18 scans and 40 guesses with the bonds half made, tried tops in 64 further arrangements of the spectators, and refined the lowest. A further search put DFT's top on the clean face among the spectators. Another search began from a low pose of Ru(Me-amd)2(CO)2* that DFT had relaxed. DFT tried only the lowest few paths, and a lower one may exist. Moves between sites, of the spectators too, are taken to be faster than the step.", "known_errors": ["Against 15 barriers of small molecules on Ru, Rh, Ir and NiAl, derived from measurements (three are those of functionals that match molecular beams, one of them RPBE), the mean absolute error was 0.41 eV (46% of the mean size) in rev-vdW-DF2, 0.50 (55%) in r²SCAN+rVV10, 0.35 (39%) in optB88-vdW and 0.16 (18%) in RPBE. On average rev-vdW-DF2 put the 7 from the gas 0.56 eV (77%) too low, the 5 splittings on the surface 0.29 eV (31%) too low and the 3 recombinations 0.28 eV (22%) too high. In rev-vdW-DF2, 29 differences between them of over 0.2 eV (0.87 on average) were 58% off, and 86% had the right sign. So rev-vdW-DF2 missed our pass mark (0.2 eV and 25%, with differences under 50% off and 85% right in sign). RPBE met it. Trends between faces are barely tested. No measured case had a halogen, a precursor or a large ligand, or was on Mo or a silicide.", "In all 26 whole reactions that were checked against tabulated enthalpies (of metal halides, carbonyls and RuO₄), all four methods put the way from the gaseous precursor to the film too far uphill, by a mean 1.6 to 1.9 eV a molecule (47% to 57% of the mean size). Their spread doesn't show this error, and how it's shared among the steps is unknown.", "That check is of clean faces. Among spectators only two values were checked, water's binding among O on Ru and CO's barrier to burning among O on Rh (with 0.44 of a layer, against the measured 0.5), and the mean absolute error was 0.18 eV (20% of the mean size) in rev-vdW-DF2, 0.33 (37%) in r²SCAN+rVV10, 0.18 (21%) in optB88-vdW and 0.27 (30%) in RPBE. These are too few for a pass.", "A lower arrangement may exist. A fragment that is no step's reactant has seldom had such a start.", "Of 161 random states and tops on covered faces, a search twice as long from another seed found one lower by over 0.1 eV for 29 (18%), by 1.12 eV at most, and only a higher one for 25. It found one for 1 of the 2 that had none.", "In 14 random cases with no spin in the narrower cells, VASP's r²SCAN+rVV10 gave the saddles' heights over their two ends within 0.008 eV of this program's on average (1.0% of their mean size), and 0.04 eV at worst."], "outcome": "The top is a saddle that was converged on DFT's forces, with a negative curvature along its mode. DFT relaxations from its two sides gave the structures before and after it. Those could stop at 0.05 eV/Å, so either may be a shelf and no true minimum.", "top_above_the_reactants_eV": {"covered": {"rev-vdW-DF2": 0.41, "r²SCAN+rVV10": 0.45, "optB88-vdW": 0.43, "RPBE": 0.44, "range": "0.04 eV, 9% of their mean size (0.04 eV without RPBE)"}, "clean": {"rev-vdW-DF2": 0.25, "r²SCAN+rVV10": 0.33, "optB88-vdW": 0.25, "RPBE": 0.36}}, "top_above_the_free_molecule_eV": {"covered": {"rev-vdW-DF2": -3.23, "r²SCAN+rVV10": -3.94, "optB88-vdW": -3.13, "RPBE": 0.9, "range": "4.84 eV, 173% of their mean size (0.81 eV without RPBE)", "signs": "differ, but only by RPBE's"}, "clean": {"rev-vdW-DF2": -4.47, "r²SCAN+rVV10": -5.19, "optB88-vdW": -4.36, "RPBE": -0.43}}, "rise_of_the_top_from_the_clean_face_eV": {"rev-vdW-DF2": 1.24, "r²SCAN+rVV10": 1.25, "optB88-vdW": 1.22, "RPBE": 1.32, "range": "0.10 eV, 8% of their mean size (0.03 eV without RPBE)", "signs": "agree"}, "entrance": "PET-MAD pressed the molecule through the layer onto the slab and lifted it off in several ways, and DFT relaxed only the highest point of the lowest one or two, with the height of its centre held and springs that keep its bonds from stretching far, which can raise it. A point whose layer then moved by over 0.8 Å is passed over, so the easiest way in may be lower. It lay 2.4 Å from the slab, and at -0.68 eV against the free molecule in rev-vdW-DF2. So no clear barrier over the gas was seen, but the potential may hide one further in.", "rates": {"about": "By transition-state theory, at kT/h over the highest in free energy of the top and the two sides, with no tunnelling, diffusion or count of equivalent paths. Where two fragments meet, a constant is per site, and is to be multiplied by both coverages. The adsorbate's atoms vibrate harmonically on a rigid slab, with imaginary modes and those under 50 cm⁻¹ raised to that, which understates the entropy of what is loosely bound. They leave out the layer's own vibrations and the entropy of its arrangements. The products apart have no energy here, so no rise to them is counted.", "°C": [200, 300, 400], "forward": {"rev-vdW-DF2_zero_point_change_to_the_top_eV": -0.04, "rev-vdW-DF2_prefactor_over_the_top_at_300_°C_per_s": "1.1e+13", "log10_rate_constant_per_s": {"rev-vdW-DF2": [9.1, 9.8, 10.3], "r²SCAN+rVV10": [8.6, 9.4, 10.0], "optB88-vdW": [8.8, 9.6, 10.1], "RPBE": [8.7, 9.5, 10.1], "range": [0.5, 0.4, 0.3], "range_without_RPBE": [0.5, 0.4, 0.3]}}, "from_the_gas": {"about": "Of an ideal gas that is trapped at every collision, and then either leaves or takes this step, on 15 sites a nm². It assumes a free way to where the path begins, which may be a ready hole in the layer, so the real chance may be orders of magnitude lower.", "collisions_per_site_and_s_at_10_Pa": [4500.0, 4100.0, 3700.0], "log10_chance_per_collision_if_the_way_in_is_free": {"rev-vdW-DF2": [0.0, 0.0, 0.0], "r²SCAN+rVV10": [0.0, 0.0, 0.0], "optB88-vdW": [0.0, 0.0, 0.0], "RPBE": [-22.6, -20.8, -19.5], "range": [22.6, 20.8, 19.5], "range_without_RPBE": [0.0, 0.0, 0.0]}}}, "in_rev-vdW-DF2": {"apart": {"Ru(Me-amd)2(CO)2*": "Ru to 2 Ru; N to 1 Ru (×3); N to 2 Ru; C to 1 Ru"}, "along_the_path": {"before": {"eV_against_the_top_on_the_structures_mesh": -0.4, "parting_Ru1–C34_Å": 2.0, "bonded": "Ru to 2 Ru; N to 1 Ru (×3); N to 2 Ru; C to 1 Ru"}, "top": {"eV_against_the_top_on_the_structures_mesh": 0.0, "parting_Ru1–C34_Å": 2.71, "bonded": "Ru to 2 Ru; N to 1 Ru (×3); N to 2 Ru; C to 2 Ru"}, "after": {"eV_against_the_top_on_the_structures_mesh": -0.14, "parting_Ru1–C34_Å": 3.35, "bonded": "Ru to 3 Ru; N to 1 Ru (×3); N to 2 Ru; C to 3 Ru"}}, "at_the_top": {"bonds_to_the_slab_Å": {"Ru1–Ru(s)": [2.77, 2.77], "N6–Ru(s)": [2.15], "N12–Ru(s)": [2.19], "N21–Ru(s)": [2.15, 2.27], "N27–Ru(s)": [2.13], "C34–Ru(s)": [1.93, 2.36]}, "own_bonds_Å": {"C2–N6": 1.47, "N6–C7": 1.32, "C7–C8": 1.51, "Ru1–N12": 2.15, "C7–N12": 1.4, "N12–C13": 1.48, "C17–N21": 1.47, "Ru1–C22": 2.1, "N21–C22": 1.42, "C22–C23": 1.51, "Ru1–N27": 2.16, "C22–N27": 1.39, "N27–C28": 1.47, "Ru1–C32": 1.83, "C32–O33": 1.17, "C34–O35": 1.18}, "bader_charge_e": -0.92, "bader_charges_e": {"Ru1": 0.67, "C2": 0.32, "N6": -1.07, "C7": 0.9, "C8": 0.02, "N12": -1.03, "C13": 0.3, "C17": 0.31, "N21": -0.98, "C22": 0.64, "C23": 0.03, "N27": -1.01, "C28": 0.31, "C32": 0.83, "O33": -1.14, "C34": 0.69, "O35": -1.1}, "work_function_eV": {"the_layer_alone": 5.28, "with_it": 4.26}, "wavenumbers_cm-1": "193i 55 60 71 82 90 104 109 128 135 149 156 161 172 212 223 225 228 249 254 261 274 279 290 296 329 348 353 365 384 403 413 419 435 464 481 496 504 511 521 539 546 561 590 592 760 774 924 940 989 1004 1004 1008 1053 1066 1078 1083 1086 1087 1091 1093 1117 1121 1230 1272 1312 1345 1351 1357 1367 1387 1390 1392 1405 1408 1417 1419 1421 1427 1438 1442 1451 1466 1480 1486 1767 1889 2770 2901 2902 2919 2922 2937 2943 2958 2982 2990 2995 3008 3009 3022 3043 3050 3075 3090", "to_the_nearest_spectators_Å": ["H18–H(l) 2.11", "H14–H(l) 2.20", "N6–H(l) 2.23"], "structure_Å": "Ru1 0.00 0.00 2.41; C2 -3.70 2.40 2.94; H3 -4.55 2.08 2.31; H4 -3.75 1.82 3.88; H5 -3.85 3.47 3.16; N6 -2.45 2.18 2.21; C7 -1.31 2.28 2.88; C8 -1.31 2.73 4.32; H9 -0.53 2.25 4.91; H10 -1.13 3.82 4.35; H11 -2.26 2.55 4.82; N12 -0.09 2.14 2.22; C13 1.05 2.80 2.90; H14 1.98 2.43 2.44; H15 1.11 2.56 3.97; H16 1.01 3.89 2.76; C17 -3.28 -0.71 2.53; H18 -3.83 0.04 1.93; H19 -2.93 -0.16 3.41; H20 -3.99 -1.50 2.82; N21 -2.14 -1.27 1.78; C22 -1.15 -1.73 2.69; C23 -1.60 -2.38 3.98; H24 -2.05 -3.36 3.74; H25 -0.75 -2.55 4.65; H26 -2.33 -1.78 4.52; N27 0.04 -2.13 2.09; C28 0.95 -2.97 2.89; H29 1.12 -2.55 3.89; H30 1.91 -3.03 2.38; H31 0.54 -3.99 2.97; C32 0.76 0.01 4.08; O33 1.21 0.01 5.16; C34 2.55 -0.46 1.64; O35 3.14 -0.64 2.66; Ru(s) -1.34 -0.14 -0.01; Ru(s) 1.48 -0.08 0.08; Ru(s) -2.62 2.27 0.06; Ru(s) 0.06 2.28 0.04; Ru(s) -2.61 -2.38 0.00; Ru(s) 0.09 -2.41 -0.03; Ru(s) 4.16 -0.05 -0.04; H(l) -5.48 -0.89 1.00; H(l) 2.78 3.89 0.99; H(l) -2.65 4.00 0.95"}}, "notes": ["In RPBE the reactant lies above the free molecule at this structure, so barriers and rates from that state mean little there."], "run_times": ["a search for a fragment's layers with the learned potential PET-MAD (138 atoms): 2,236 s on 16 vCPUs (AMD EPYC).", "anneals by molecular dynamics, and relaxations with a learned potential, and not DFT (116 atoms): 110 s on one shared H100.", "relaxations with a learned potential, and not DFT (116 atoms): 1 s on one shared H100.", "rev-vdW-DF2 relaxation of a slab in our DFT code, 5 runs (116 atoms): 65 to 98 s each on 16 vCPUs (AMD EPYC).", "rev-vdW-DF2 single point on a slab in our DFT code, with a search for lower electronic states, 3 runs (116 atoms): 39 to 868 s each on 16 vCPUs (AMD EPYC).", "a search for a fragment's poses with the learned potential PET-MAD (135 atoms): 962 s on 16 vCPUs (AMD EPYC).", "a search for a step's saddles with the learned potential PET-MAD, 4 runs (135 to 151 atoms): 1,166 to 2,437 s each on 16 vCPUs (AMD EPYC, Intel Xeon).", "a search for a fragment's poses among spectators with the learned potential PET-MAD (151 atoms): 1,421 s on 16 vCPUs (AMD EPYC).", "rev-vdW-DF2 search for a saddle and its ends in our DFT code, with the learned potential PET-MAD choosing the steps, 2 runs (151 atoms): 1,936 to 2,537 s each on 16 vCPUs (AMD EPYC).", "r²SCAN+rVV10 single point on a slab in our DFT code, with a search for lower electronic states, 2 runs (116 to 151 atoms): 326 to 951 s each on 16 vCPUs (AMD EPYC, Intel Xeon).", "optB88-vdW single point on a slab in our DFT code, with a search for lower electronic states, 2 runs (116 to 151 atoms): 128 to 291 s each on 16 vCPUs (AMD EPYC, Intel Xeon).", "RPBE single point on a slab in our DFT code, with a search for lower electronic states, 2 runs (116 to 151 atoms): 71 to 163 s each on 16 vCPUs (AMD EPYC, Intel Xeon).", "a run of our DFT code that needed more memory (151 atoms): 392 s on 16 vCPUs (AMD EPYC).", "rev-vdW-DF2 single point on a slab in our DFT code, with a search for lower electronic states (151 atoms): 644 s on 32 vCPUs (AMD EPYC).", "rev-vdW-DF2 force constants of an adsorbate by finite differences in our DFT code, 6 runs (151 atoms): 1,340 to 5,213 s each on 16 vCPUs (AMD EPYC, Intel Xeon)."]}